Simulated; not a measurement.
{"formula": "Ca2CuRuO6", "space_group": "C2", "property": "orbital make-up of the electronic states", "method": {"name": "r²SCAN+U (U = 3 eV on Cu), with Löwdin's projections of the states", "program": "our DFT code", "known_error": "In our tests on eleven compounds of Cr to Ni, VASP's U, which acts on other orbitals than our DFT code's, gave the d states 1 to 9 points more of the valence edge, in one made the lowest empty state another band's, and moved the d states' centre up by up to 0.4 eV and the anion's p down by up to 0.6 in the five where those were compared, while another choice of orbitals often changes a share by 10 to 60% of itself."}, "notes": ["Our DFT code projects the states on free atoms' orbitals, made orthogonal by Löwdin's method, and our own script averages over energy, so counts and shares are approximate.", "A shell's centre is the mean energy of the middle 80% of its filled states, over all its element's atoms, and its marks are the means around their 10% and 90% points. Its count includes its share of the bonds, so a formally empty shell has one too.", "What a shell has below the lowest energy that is counted, as in the 2s bands of N, O and F, is left out, so its count can be short.", "Energies are from the Fermi level, and states are counted down to −12 eV. A shell may have gaps between its marks, so its centre is a mean and needn't be a level. Weight in a distant band can pull a mark far out, and the centre too.", "The U lowers the filled states of the shell that it acts on and raises the empty ones, so these figures depend on its size.", "Densities of states are of both spins, and are converged to about 5%, except beside narrow peaks and in dips. Those at the Fermi level are averaged over about 0.1 eV, so beside a steep edge they take in its tail.", "The rest of the states lies in shells that aren't named, such as most elements' outer s, or in no orbital, as between the atoms. Most metals' empty p shells aren't projected on, so their neighbours' counts and shares take in part of that weight.", "The empty d shell of Ca is projected on for the shares, and not for the counts.", "The d shell of Ca is wide enough to take in part of the neighbours' states, so its weight at the Fermi level can be too high.", "The remaining notes are on the crystal's structure and ground state.", "The crystal's structure is within 0.1 Å of space group C2/m.", "r²SCAN+U can choose the wrong magnetic order, or give one to a crystal that really has none."], "caution": "The crystal's structure or ground state is in some doubt; see the notes after the results.", "structure": {"cell": {"a": 9.292, "b": 5.403, "c": 5.479, "beta": 125.62}, "sites": [["Ca", "4c", 0.2502, 0, 0.2639], ["Cu", "2a", 0, 0.4973, 0], ["Ru", "2b", 0, 0.9966, 0.5], ["O", "4c", 0.0549, 0.2445, 0.3131], ["O", "4c", 0.0558, 0.7503, 0.3104], ["O", "4c", 0.2453, 0.9896, 0.8424]], "relaxed_in": "r²SCAN+U (U = 3 eV on Cu)", "starting_structure": "a calculated one from the Alexandria database"}, "values": {"filled_shells": {"Cu 3d": {"electrons_per_atom": 9.0, "centre_eV": -4.79, "lower_mark_eV": -6.6, "upper_mark_eV": -2.0}, "Ru 4d": {"electrons_per_atom": 5.5, "centre_eV": -4.65, "lower_mark_eV": -6.6, "upper_mark_eV": -0.5}, "O 2p": {"electrons_per_atom": 5.1, "centre_eV": -2.99, "lower_mark_eV": -6.0, "upper_mark_eV": -1.0}}, "states_at_the_fermi_level_per_eV_per_atom": 0.076, "mean_states_per_eV_per_atom_in_ranges_from_the_fermi_level": {"−1.5 to 0 eV": 0.54, "−0.3 to 0 eV": 0.36, "0 to 0.3 eV": 0.061, "0 to 1.5 eV": 0.3}, "shares_at_the_fermi_level_percent": {"O 2p": 56, "Ru 4d": 33, "Cu 3d": 6, "Ca 3d": 2, "the rest": 3}, "states_at_the_fermi_level_per_eV_per_atom_of_its_element": {"Ca 3d": 0.009, "Cu 3d": 0.045, "Ru 4d": 0.25, "O 2p": 0.071}}, "ground_state": {"method": "r²SCAN+U", "program": "our DFT code", "energy_above_hull_meV_per_atom": 56, "magnetic_order": "ferrimagnetic"}, "notes_on_the_results": {"notes": ["Within 1.5 eV of the Fermi level the density of states, per eV and atom and averaged over about 0.1 eV, is highest (1.13) at the lower end of that range. Within 1.5 eV of the Fermi level it is lowest (0.053) at +0.10 eV.", "The remaining notes are on the crystal's structure and ground state.", "The electrons with a U may settle in several states, and this is the lowest that a search found in this cell.", "The crystal comes out as a metal with its U, which suits insulators: a U favours moments, and an order of charges or orbitals that would open a gap can be missed.", "The ground state leaves out spin–orbit coupling, which is strong on Ru, and can change or remove the moments, and with them the order and any gap."]}, "run_times": {"this_property": ["Our DFT code, r²SCAN+U single point with density of states, 2 runs (10 atoms, 9×9×9 k-mesh, 17×17×17 k-mesh for the density of states, spin-polarised): 5.3 min each on 16 vCPUs (Intel Xeon).", "Of these, the runs added for the analysis of the shells (methods run: r²SCAN+U) used 84 vCPU-minutes.", "Of these, the runs added for the analysis of the Fermi level (methods run: r²SCAN+U) used 85 vCPU-minutes.", "A calculation may also rest on runs that weren't added for it."]}}